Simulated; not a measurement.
{"formula": "YTaO4", "space_group": "I4_1/a", "property": "point defect", "of": {"defect": "interstitial Ta"}, "method": {"name": "DD-RSH-CAM supercell at one k-point, with the atoms held where r²SCAN left them after a search in PBEsol, and corrected for its size", "program": "VASP 6.6.1, with our DFT code for the band gap and the permittivities, and pydefect 0.10.1 for the correction"}, "notes": ["Charges from +5 to −1 were calculated, in a supercell of 60 atoms whose images lie 9.9 Å apart. There, at one mean-value k-point, away from Γ, VASP relaxed 17 defect structures with PBEsol, and then, with r²SCAN, the best at each charge that the defect held. A relaxation stops, often at its first step in the second functional, once it is predicted to gain under 4 meV more in the first or 8 meV in the second, and that gain is counted. One that runs out of steps may have up to 50 meV left. The size correction (after Kumagai and Oba) uses a static permittivity of 15 to 21 by axis.", "Each charge's spin was chosen at a k-point that splits degenerate levels, and in PBEsol unless another came close there, so a higher one may be the true one. Only its likeliest places were calculated, so a lower one may have been missed. Only the nearest neighbours are listed, so longer bonds may be left out.", "The remaining notes are on the crystal's structure and ground state.", "In a wide-gap oxide of Ti, V, Nb, Ta, Mo or W, the gap in r²SCAN is typically 0 to 15% below the measured edge of absorption, by our tests."], "caution": "Some of these results are doubtful; see the notes after them.", "structure": {"origin_choice": 2, "cell": {"a": 5.198, "c": 10.96}, "sites": [["Y", "4a", 0, 0.25, 0.125], ["Ta", "4b", 0, 0.25, 0.625], ["O", "16f", 0.1793, 0.0015, 0.7156]], "relaxed_in": "r²SCAN", "starting_structure": "a guess, made by putting other elements into another crystal's structure, and relaxing or resizing it with learned potentials"}, "values": {"host_band_gap_eV": 7.36, "stable_charges": [5, 4, 3, 1, 0, -1], "further_charges_may_be_stable": true, "transition_levels": [{"charges": "+5/+4", "above_valence_band_eV": 3.61, "below_conduction_band_eV": 3.76}, {"charges": "+4/+3", "above_valence_band_eV": 3.81, "below_conduction_band_eV": 3.55}, {"charges": "+3/+1", "above_valence_band_eV": 4.69, "below_conduction_band_eV": 2.68}, {"charges": "+1/0", "above_valence_band_eV": 5.65, "below_conduction_band_eV": 1.71}, {"charges": "0/-1", "above_valence_band_eV": 5.77, "below_conduction_band_eV": 1.59}]}, "ground_state": {"method": "r²SCAN", "program": "our DFT code", "energy_above_hull_meV_per_atom": 15, "magnetic_order": "none"}, "notes_on_the_results": {"notes": ["VASP then ran DD-RSH-CAM on seven of the defect's structures and on the perfect cell, with the atoms held. Those are the states that were stable in r²SCAN or might become so, with any other spin that lay lowest in PBEsol but that neither of the two could hold, and the hybrid hasn't tested any other charge. The valence-band top is the perfect cell's highest level, moved by r²SCAN's step from its k-point to the true top, and the gap of 7.4 eV is DD-RSH-CAM's by our DFT code. These values leave out spin–orbit coupling, which narrows the ground state's gap by 0.02 eV. DD-RSH-CAM's share of exact exchange falls from 100% at short range to 24% at long range, which is the inverse of the crystal's electronic permittivity, and is half way between at 0.3 Å. Where a band edge is made of d levels whose shell isn't full, DD-RSH-CAM's gap can be far too wide: by 1 to 3 eV in the monoxides from MnO to NiO (Liu et al., 2020, J. Phys.: Condens. Matter 32, 015502). In our tests it is 0.7 eV too wide in TiO₂, whose shell is empty, and in LiCoO₂, whose cobalt has no moment, it is 6.5 eV where HSE06 gives 4.2.", "As the Fermi level rises through the gap, the defect's charge goes from +5 to +4, then +3, then +1, then 0, then −1. (+5/+4) lies 3.61 eV above the valence-band top and 3.76 eV below the conduction-band bottom. (+4/+3) lies 3.81 eV above the valence-band top and 3.55 eV below the conduction-band bottom. (+3/+1) lies 4.69 eV above the valence-band top and 2.68 eV below the conduction-band bottom. It takes more than one electron at once, but there the charge +2 lies 0.06 eV higher, so near that a negative U isn't shown. (+1/0) lies 5.65 eV above the valence-band top and 1.71 eV below the conduction-band bottom. (0/−1) lies 5.77 eV above the valence-band top and 1.59 eV below the conduction-band bottom.", "Counting from the valence-band top, the study from r²SCAN's energies, in HSE06's gap of 6.1 eV, has (+5/+4) at 2.78 eV; (+4/+3) at 3.07 eV; (+3/+1) at 3.81 eV; (+1/0) at 4.70 eV; (0/−1) at 4.94 eV. That puts (+5/+4) 3.27 eV, (+4/+3) 2.99 eV, (+3/+1) 2.24 eV, (+1/0) 1.36 eV and (0/−1) 1.11 eV below HSE06's conduction-band bottom.", "At a charge of +3, it has 6 O at 2.00 to 2.09 Å. At a charge of +4, with one unpaired electron and 80% of the atoms' spin on two Ta, it has 6 O at 1.98 to 2.04 Å, and one Ta atom has moved 0.8 Å away from it. At a charge of +1, it has 6 O at 2.03 to 2.21 Å. At a charge of +5, it has 6 O at 1.94 to 1.99 Å, and one Ta atom has moved 1.0 Å away from it. At a charge of 0, with one unpaired electron and 86% of the atoms' spin on three Ta, it has 6 O at 2.13 to 2.23 Å and 1 Ta at 2.55 Å.", "Where Ta has a partly filled d or f shell, its levels are less sure, since its structures and spins come from semilocal functionals, and a hybrid too can misplace such a shell. At a charge of +5 the correction for the cell's size is 3.8 eV. It takes the charge as a point, and hasn't been tested here at so high a charge, so what rests on that state is less sure than usual.", "The charges +4 and 0 are stable by 0.10 eV at most, which is within this method's error, so they may not all be stable.", "The remaining notes are on the crystal's structure and ground state.", "The crystal lies 15 meV per atom above another structure of this formula, a measured one (COD 1535553) in space group P2/c."], "on_the_method": {"known_error": "This sort of defect wasn't checked systematically, but donors' levels deeper than 0.1 eV were 0.4 eV from measured ones on average, and anion vacancies' 0.2 eV."}}, "run_times": {"this_property": ["Our DFT code, r²SCAN DFPT permittivity and Born charges with their ground state (12 atoms, 75 k-points, further k-points of its own for the field's response): 12 s on 16 vCPUs (AMD EPYC).", "Our DFT code, RPA@r²SCAN dielectric matrix at one q-point with its ground state (12 atoms, 9 k-points, 1,329 empty bands, 150 eV screening cutoff): 26 s on 16 vCPUs (Intel Xeon).", "Our DFT code, DD-RSH-CAM single point (12 atoms, 32 k-points): 16 s on 16 vCPUs (Intel Xeon).", "Our DFT code, DD-RSH-CAM's screened stand-in single point with band energies (12 atoms, 32 k-points, bands at 4 k-points): 35 s on 16 vCPUs (Intel Xeon).", "Our DFT code, r²SCAN single point (12 atoms, 75 k-points): 7 s on 4 vCPUs (Intel Xeon).", "Our DFT code, HSE06 single point with band energies (12 atoms, 32 k-points, bands at 4 k-points): 28 s on 16 vCPUs (Intel Xeon).", "Our DFT code, r²SCAN single point with band energies (12 atoms, 128 k-points, bands at 4 k-points): 9 s on 4 vCPUs (Intel Xeon).", "Our DFT code, r²SCAN DFPT Γ-point phonons, permittivity and Born charges with their ground state (12 atoms, 75 k-points, further k-points of its own for the field's response): 15 s on 16 vCPUs (AMD EPYC).", "pydefect, finite-size charge corrections, 27 runs: 2 to 6 s each on 4 vCPUs, summing to 72 s.", "Its runs, timed or not, include those on the perfect crystal, and the semilocal search for the defect's structures."]}}